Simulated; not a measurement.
{"subject": "A step of wet etching: the Si–O bond of Si(OH)₃–OHf(OH)₃, attacked in water by OH⁻, with 3 further water molecules", "context": "The cluster is a free molecule that stands for one site of a silicate of Hf, with no lattice to hold it. A metal starts with at most four neighbours here, fewer than it has in many solids, and so may react far more easily than its film. Its levels include its uptake of water, which is taken to be fast, so they aren't like for like with a nonmetal's. It can take up only the case's own few waters, which it shares with any second metal, so it may still have too few. The etchant is met in TMAH, KOH and ammonia baths. Clusters and etchants are crossed systematically, so this needn't be a workable etch, and one step's rate isn't a film's etch rate.", "cluster_smiles": "[OH][Hf]([OH])([OH])[O:2][Si:1](O)(O)O", "etchant_smiles": "[OH-:3]", "numbered_atoms": "1 is the centre, 2 leaves it, and 3 or an atom like it attacks. Protons on N, O, S and halogens are free to move, so the names are of the starting forms.", "total_charge": -1, "method": {"search": "A learned potential (OrbMol-v2), with a correction for the solvent that we fitted to DFT, searched at random for the complexes, intermediates and saddles, with protons passing directly or by way of the other molecules. It kept only paths on which the named etchant breaks the named bond, though a water may bind the centre too, and which leave the cluster's other bonds whole. So an attack by another of the molecules, on another bond or on a capping group may be faster. It also left out structures with a further bridge to a metal, which can be much lower. Most of that search ran on a quicker network that we taught to copy the potential, which then refined the lowest. A second search tried more of the waters on each metal, and other ways of sharing them and their protons, at the minima and saddles of the likelier paths, and a third did so again at those that then seemed to decide the barrier. DFT converged those that seemed clearly lower, and ωB97M-V chose among them. B3LYP-D4 binds each of a metal's ligands about 10 kJ/mol more weakly than ωB97M-V. That, and its liking for H₃O⁺, were then allowed for in choosing those forms, the paths and the side wells. All structures are closed shells, so no path by way of radicals, or of the solid's own electrons and holes, was searched.", "structures_and_vibrations": "B3LYP-D4 in PySCF, in a C-PCM continuum of water with SMD's radii (but at least 2 Å for metals), then converged the lowest candidates, followed each saddle downhill to both its ends by relaxations in short steps, and gave the vibrations, by differences of its forces. Its basis is def2-SVP on H to F, and def2-TZVP on heavier atoms without the main groups' f functions, with diffuse functions on N, chalcogens and halogens. Every structure, vibration and energy here is from DFT or beyond. ", "energies": "Final energies are single points by PySCF, in the def2-TZVPD basis with density fitting, in SMD's continuum of water at 25 °C, with SMD18's radii for Br and I and at least 2 Å for each metal. Elements past Kr have def2's scalar-relativistic core potentials, and there is no other relativity, no spin–orbit coupling and no counterpoise correction. The second continuum is C-PCM, with 1.2 times the van der Waals radii (1.32 Å for H, and at least 2.4 Å for metals) and no surface tensions. The values in a vacuum are on the same structures. There most ions with two or more negative charges don't bind their last electrons, which only the basis holds in. CCSD(T) is a composite estimate of its basis limit in a vacuum, with ωB97M-V's solvation energy added: Hartree–Fock in quadruple zeta, MP2's correlation extrapolated from triple and quadruple zeta (both by PySCF), and Psi4's DLPNO-CCSD(T) less its local MP2 in triple zeta, with its normal cut-offs, but for a tight one on pairs and looser ones on triples. The bases are jun-cc-pV(n+d)Z for H, B to F and Al to Cl, cc-pwCVnZ for the d block, and aug-cc-pwCVnZ less its highest diffuse shell for the heavier p block, with core potentials from Cu on. The d block's outer cores and the heavier p block's d shells are correlated, and other cores are frozen. On 14 small reactions of ours, the local approximation was 0.014 eV (0.6% of their mean size) from canonical CCSD(T) on average, and at most 0.04 eV (3%), and bound every complex a little too weakly.", "charges_and_bond_orders": "Charges, Wiberg's bond orders (both in intrinsic atomic orbitals) and frontier levels are ωB97M-V's in SMD. Atoms are numbered by their lines in that point's own structure, and angles are in degrees.", "free_energies": "A free energy adds to each method's energy the zero-point and thermal terms of a rigid rotor and harmonic oscillator, with Grimme's free-rotor entropy for soft modes, at 1 mol/L. Each state is the lowest arrangement that was found for it, with no symmetry number or entropy of conformers, so values are for one bond. Changes of conformer and of hydrogen bonds, the moves of protons away from an intermediate's centre or within the reactants' and products' complexes, and a metal's uptake of water are all taken to be fast.", "barriers_and_rates": "The barrier is the largest rise in free energy along the path, from the separate reactants, their complex, or any intermediate that is reached before that rise's top. B3LYP-D4, with estimated thermal terms, judges which minima off the path are so reached. But where such a minimum seemed deep enough to raise the barrier, and its way in lay within about 30 kJ/mol of that top, ωB97M-V at 25 °C settles it for all methods. Every method's barrier is along the path that is lowest by ωB97M-V, which needn't be its own lowest. Rates are Eyring's, with no tunnelling or recrossing. The continuum is that of pure water at 25 °C at every temperature, which is a rough stand-in for a hot or concentrated bath, and its own entropy is counted in the energy. Bringing molecules together costs a gas's entropy here, so a barrier from the separate reactants probably grows too fast with temperature, by roughly 15 kJ/mol in 100 K, and these rates give no reliable activation energy."}, "known_errors": "These calculations missed their check against measurements, in every method. On 31 measured rates of molecules in water, ωB97M-V's barriers are 13 kJ/mol (17%) off on average, which is over a hundredfold in rate. It orders 49 of 53 clearly different pairs of molecules' rates rightly, but its differences are about as far off as the measured ones are large. Against 19 etch rates of Si, Ge and their compounds, each taken as one site's barrier, it's 27 kJ/mol (30%) off, and orders only 16 of 21 clear pairs rightly, so it doesn't predict selectivities. Its 22 activation energies are 30 kJ/mol (51%) too low on average. No molecule tested an oxidation, fluoride's attack on Si, or any bond of Si or Ge but Si–O, and nothing tested HfO₂, ZrO₂, a low-k film or any III–V compound but AlN. For Si–O bonds, ωB97M-V's barriers are 13 kJ/mol (19%) too high on average for four methylsiloxanes with H₃O⁺ and OH⁻, but 30 (30%) too low against six etch rates of silica. Water's own path also runs in such a bath, so a barrier above water's doesn't mean that this etchant slows the step. In our own tests, three new searches in place of the one, with an earlier and less thorough way of following them up, moved 102 barriers by 4 kJ/mol (6%) on average, 13 of them by over 10, and by at most 26. Converging and vibrating the structures again in a triple-zeta basis on every atom moved 21 smaller cases' barriers by 1.2 kJ/mol (1.4%) on average, and by at most 4. The forces leave out the grid's response. Adding it, on a finer grid, moved 34 structures' free energies by 0.3 kJ/mol on average (0.4% of a typical barrier), and by at most 3.", "separate_reactants": {"about": "The zero of every level is the cluster alone at 1 mol/L, and the etchant together with its waters at 1 mol/L, each in the continuum. Its metal has taken up no more water there, so the other levels include any that it then binds.", "cluster": {"centre": "Si2", "centre's_charge": 1.95, "centre's_neighbours": [{"atoms": "Si2–O5", "group": "O(Hf), which leaves", "length_ang": 1.604, "bond_order": 0.79, "charge": -0.96, "hydrogen_bonds_accepted": 0}, {"atoms": "Si2–O1", "group": "OH", "length_ang": 1.641, "bond_order": 0.73, "charge": -0.93, "hydrogen_bonds_accepted": 0, "angle_from_the_leaving_atom": 114}, {"atoms": "Si2–O3", "group": "OH", "length_ang": 1.641, "bond_order": 0.73, "charge": -0.92, "hydrogen_bonds_accepted": 0, "angle_from_the_leaving_atom": 107}, {"atoms": "Si2–O4", "group": "OH", "length_ang": 1.645, "bond_order": 0.73, "charge": -0.92, "hydrogen_bonds_accepted": 0, "angle_from_the_leaving_atom": 112}], "highest_filled_eV": -11.06, "lowest_empty_eV": 0.476, "imaginary_modes_counted_as_real_per_cm": ["8i"]}, "etchant_with_its_waters": {"molecules": "OH⁻ + 3 H₂O", "highest_filled_eV": -9.85}}, "mechanism": "associative: the centre takes a new group, and the bond breaks afterwards", "lowest_path_found": [{"point": "the reactants' complex", "molecules": "HfSiH₉O₉⁻ + 2 H₂O", "free_energy_at_25_C_kJ_per_mol": {"ωB97M-V": -87.8, "PBE0-D3(BJ)": -70.5, "r²SCAN-D4": -85.7, "LC-ωPBE-D3(BJ)": -77.9, "ωB97M-V in C-PCM": -118.3}, "energy_without_thermal_terms_by_ωB97M-V_kJ_per_mol": -184.0, "centre": "Si6", "centre's_charge": 1.91, "centre's_neighbours": [{"atoms": "Si6–O5", "group": "O(Hf), which leaves", "length_ang": 1.606, "bond_order": 0.83, "charge": -1.01, "hydrogen_bonds_accepted": 0}, {"atoms": "Si6–O7", "group": "OH", "length_ang": 1.647, "bond_order": 0.73, "charge": -0.96, "hydrogen_bonds_accepted": 0, "angle_from_the_leaving_atom": 110}, {"atoms": "Si6–O8", "group": "OH", "length_ang": 1.646, "bond_order": 0.74, "charge": -0.96, "hydrogen_bonds_accepted": 0, "angle_from_the_leaving_atom": 112}, {"atoms": "Si6–O9", "group": "OH", "length_ang": 1.655, "bond_order": 0.71, "charge": -0.93, "hydrogen_bonds_accepted": 0, "angle_from_the_leaving_atom": 114}]}, {"point": "saddle 1", "what": "Between the two ends of its descents, Si6–O12 forms.", "unstable_mode_per_cm": "183i", "that_mode_mostly_changes": ["Si6–O12"], "free_energy_at_25_C_kJ_per_mol": {"ωB97M-V": -9.2, "PBE0-D3(BJ)": 14.3, "r²SCAN-D4": -3.8, "LC-ωPBE-D3(BJ)": 3.0, "ωB97M-V in C-PCM": -37.5}, "energy_without_thermal_terms_by_ωB97M-V_kJ_per_mol": -100.8, "centre": "Si6", "centre's_charge": 1.91, "centre's_neighbours": [{"atoms": "Si6–O5", "group": "OH(Hf), which leaves", "length_ang": 1.68, "bond_order": 0.64, "charge": -0.84, "hydrogen_bonds_accepted": 0}, {"atoms": "Si6–O7", "group": "OH", "length_ang": 1.673, "bond_order": 0.68, "charge": -0.94, "hydrogen_bonds_accepted": 0, "angle_from_the_leaving_atom": 96}, {"atoms": "Si6–O8", "group": "OH", "length_ang": 1.647, "bond_order": 0.74, "charge": -0.91, "hydrogen_bonds_accepted": 0, "angle_from_the_leaving_atom": 116}, {"atoms": "Si6–O9", "group": "OH", "length_ang": 1.649, "bond_order": 0.74, "charge": -0.91, "hydrogen_bonds_accepted": 0, "angle_from_the_leaving_atom": 119}, {"atoms": "Si6–O12", "group": "OH₂", "length_ang": 2.284, "bond_order": 0.22, "charge": -0.78, "hydrogen_bonds_accepted": 0, "angle_from_the_leaving_atom": 81}], "other_imaginary_modes_counted_as_real_per_cm": ["30i"]}, {"point": "intermediate 1", "what": "an adduct", "molecules": "HfSiH₁₁O₁₀⁻ + H₂O", "free_energy_at_25_C_kJ_per_mol": {"ωB97M-V": -18.1, "PBE0-D3(BJ)": 2.2, "r²SCAN-D4": -16.2, "LC-ωPBE-D3(BJ)": -10.1, "ωB97M-V in C-PCM": -46.9}, "energy_without_thermal_terms_by_ωB97M-V_kJ_per_mol": -111.1, "centre": "Si6", "centre's_charge": 1.88, "centre's_neighbours": [{"atoms": "Si6–O5", "group": "OH(Hf), which leaves", "length_ang": 1.717, "bond_order": 0.6, "charge": -0.84, "hydrogen_bonds_accepted": 0}, {"atoms": "Si6–O7", "group": "OH", "length_ang": 1.723, "bond_order": 0.62, "charge": -0.96, "hydrogen_bonds_accepted": 0, "angle_from_the_leaving_atom": 94}, {"atoms": "Si6–O8", "group": "OH", "length_ang": 1.671, "bond_order": 0.71, "charge": -0.92, "hydrogen_bonds_accepted": 0, "angle_from_the_leaving_atom": 118}, {"atoms": "Si6–O9", "group": "OH", "length_ang": 1.672, "bond_order": 0.71, "charge": -0.92, "hydrogen_bonds_accepted": 0, "angle_from_the_leaving_atom": 116}, {"atoms": "Si6–O12", "group": "OH₂", "length_ang": 1.882, "bond_order": 0.42, "charge": -0.75, "hydrogen_bonds_accepted": 0, "angle_from_the_leaving_atom": 86}]}, {"point": "saddle 2", "what": "Between the two ends of its descents, H23 moves from O12 to O3.", "unstable_mode_per_cm": "433i", "that_mode_mostly_changes": ["O3–H23", "O12–H23"], "free_energy_at_25_C_kJ_per_mol": {"ωB97M-V": -20.7, "PBE0-D3(BJ)": -2.5, "r²SCAN-D4": -21.7, "LC-ωPBE-D3(BJ)": -14.5, "ωB97M-V in C-PCM": -47.7}, "energy_without_thermal_terms_by_ωB97M-V_kJ_per_mol": -110.8, "note": "By ωB97M-V, with the thermal terms, it lies under a neighbouring minimum, and so is no barrier from that side.", "centre": "Si6", "centre's_charge": 1.88, "centre's_neighbours": [{"atoms": "Si6–O5", "group": "OH(Hf), which leaves", "length_ang": 1.726, "bond_order": 0.59, "charge": -0.84, "hydrogen_bonds_accepted": 0}, {"atoms": "Si6–O7", "group": "OH", "length_ang": 1.734, "bond_order": 0.61, "charge": -0.96, "hydrogen_bonds_accepted": 0, "angle_from_the_leaving_atom": 93}, {"atoms": "Si6–O8", "group": "OH", "length_ang": 1.677, "bond_order": 0.7, "charge": -0.93, "hydrogen_bonds_accepted": 0, "angle_from_the_leaving_atom": 116}, {"atoms": "Si6–O9", "group": "OH", "length_ang": 1.676, "bond_order": 0.7, "charge": -0.93, "hydrogen_bonds_accepted": 0, "angle_from_the_leaving_atom": 118}, {"atoms": "Si6–O12", "group": "OH₂", "length_ang": 1.839, "bond_order": 0.46, "charge": -0.79, "hydrogen_bonds_accepted": 0, "angle_from_the_leaving_atom": 88}], "other_changing_bonds": [{"atoms": "O3–H23", "length_ang": 1.273, "bond_order": 0.36}, {"atoms": "O12–H23", "length_ang": 1.148, "bond_order": 0.48}], "other_imaginary_modes_counted_as_real_per_cm": ["65i"]}, {"point": "intermediate 2", "what": "an adduct", "molecules": "HfSiH₁₁O₁₀⁻ + H₂O", "free_energy_at_25_C_kJ_per_mol": {"ωB97M-V": -40.5, "PBE0-D3(BJ)": -17.3, "r²SCAN-D4": -34.2, "LC-ωPBE-D3(BJ)": -30.3, "ωB97M-V in C-PCM": -69.2}, "energy_without_thermal_terms_by_ωB97M-V_kJ_per_mol": -144.3, "centre": "Si6", "centre's_charge": 1.86, "centre's_neighbours": [{"atoms": "Si6–O5", "group": "OH(Hf), which leaves", "length_ang": 1.861, "bond_order": 0.44, "charge": -0.83, "hydrogen_bonds_accepted": 0}, {"atoms": "Si6–O7", "group": "OH", "length_ang": 1.666, "bond_order": 0.72, "charge": -0.96, "hydrogen_bonds_accepted": 0, "angle_from_the_leaving_atom": 90}, {"atoms": "Si6–O8", "group": "OH", "length_ang": 1.687, "bond_order": 0.68, "charge": -0.93, "hydrogen_bonds_accepted": 0, "angle_from_the_leaving_atom": 85}, {"atoms": "Si6–O9", "group": "OH", "length_ang": 1.748, "bond_order": 0.6, "charge": -0.97, "hydrogen_bonds_accepted": 0, "angle_from_the_leaving_atom": 176}, {"atoms": "Si6–O12", "group": "OH", "length_ang": 1.707, "bond_order": 0.63, "charge": -0.89, "hydrogen_bonds_accepted": 1, "angle_from_the_leaving_atom": 87}]}, {"point": "saddle 3", "what": "Between the two ends of its descents, Si6–O5 breaks.", "unstable_mode_per_cm": "174i", "that_mode_mostly_changes": ["O5–Si6"], "free_energy_at_25_C_kJ_per_mol": {"ωB97M-V": -28.7, "PBE0-D3(BJ)": -3.2, "r²SCAN-D4": -21.7, "LC-ωPBE-D3(BJ)": -15.3, "ωB97M-V in C-PCM": -55.9}, "energy_without_thermal_terms_by_ωB97M-V_kJ_per_mol": -130.1, "centre": "Si6", "centre's_charge": 1.89, "centre's_neighbours": [{"atoms": "Si6–O5", "group": "OH(Hf), which leaves", "length_ang": 2.297, "bond_order": 0.23, "charge": -0.86, "hydrogen_bonds_accepted": 0}, {"atoms": "Si6–O7", "group": "OH", "length_ang": 1.688, "bond_order": 0.64, "charge": -0.86, "hydrogen_bonds_accepted": 2, "angle_from_the_leaving_atom": 79}, {"atoms": "Si6–O8", "group": "OH", "length_ang": 1.657, "bond_order": 0.73, "charge": -0.92, "hydrogen_bonds_accepted": 0, "angle_from_the_leaving_atom": 81}, {"atoms": "Si6–O9", "group": "OH", "length_ang": 1.686, "bond_order": 0.66, "charge": -0.94, "hydrogen_bonds_accepted": 0, "angle_from_the_leaving_atom": 178}, {"atoms": "Si6–O12", "group": "OH", "length_ang": 1.629, "bond_order": 0.78, "charge": -0.95, "hydrogen_bonds_accepted": 0, "angle_from_the_leaving_atom": 84}]}, {"point": "the products' complex", "molecules": "HfH₇O₆⁻ + SiH₄O₄ + H₂O", "free_energy_at_25_C_kJ_per_mol": {"ωB97M-V": -70.5, "PBE0-D3(BJ)": -55.1, "r²SCAN-D4": -71.1, "LC-ωPBE-D3(BJ)": -60.9, "ωB97M-V in C-PCM": -100.3}, "energy_without_thermal_terms_by_ωB97M-V_kJ_per_mol": -161.0, "centre": "Si6", "centre's_charge": 1.93, "centre's_neighbours": [{"atoms": "Si6–O5", "group": "OH(Hf), which leaves", "length_ang": 5.885, "bond_order": 0, "charge": -0.92, "hydrogen_bonds_accepted": 0}, {"atoms": "Si6–O7", "group": "OH", "length_ang": 1.637, "bond_order": 0.75, "charge": -0.97, "hydrogen_bonds_accepted": 0}, {"atoms": "Si6–O8", "group": "OH", "length_ang": 1.64, "bond_order": 0.75, "charge": -0.96, "hydrogen_bonds_accepted": 0}, {"atoms": "Si6–O9", "group": "OH", "length_ang": 1.641, "bond_order": 0.74, "charge": -0.92, "hydrogen_bonds_accepted": 0}, {"atoms": "Si6–O12", "group": "OH", "length_ang": 1.634, "bond_order": 0.76, "charge": -0.96, "hydrogen_bonds_accepted": 0}]}], "barrier": {"at_25_C_kJ_per_mol": {"ωB97M-V": 78.6, "PBE0-D3(BJ)": 84.8, "r²SCAN-D4": 82.0, "LC-ωPBE-D3(BJ)": 80.9, "ωB97M-V in C-PCM": 80.8}, "range_over_the_methods_kJ_per_mol": 6.2, "that_range_as_percent_of_ωB97M-V's_barrier": 8, "by_ωB97M-V_it_runs": "from the reactants' complex to saddle 1", "its_parts_by_ωB97M-V_kJ_per_mol": {"energy_in_a_vacuum": 75.8, "the_continuum": 7.4, "zero_point_energy": -4.7, "thermal_enthalpy": -0.2, "minus_T_times_entropy": 0.3}, "the_same_rise_by_the_structures'_B3LYP-D4_kJ_per_mol": 91.2}, "rates": [{"celsius": 25, "barrier_by_ωB97M-V_kJ_per_mol": 78.6, "log10_of_the_rate_per_second_with_1_mol_per_L_of_etchant": {"ωB97M-V": -1.0, "PBE0-D3(BJ)": -2.1, "r²SCAN-D4": -1.6, "LC-ωPBE-D3(BJ)": -1.4, "ωB97M-V in C-PCM": -1.4}}, {"celsius": 80, "barrier_by_ωB97M-V_kJ_per_mol": 78.9, "log10_of_the_rate_per_second_with_1_mol_per_L_of_etchant": {"ωB97M-V": 1.2, "PBE0-D3(BJ)": 0.3, "r²SCAN-D4": 0.7, "LC-ωPBE-D3(BJ)": 0.9, "ωB97M-V in C-PCM": 0.9}}], "another_path": {"mechanism": "associative: the centre takes a new group, and the bond breaks afterwards", "points": ["the reactants' complex", {"point": "saddle 4", "what": "Between the two ends of its descents, Si6–O12 forms and H23 moves from O12 to O11.", "unstable_mode_per_cm": "619i", "that_mode_mostly_changes": ["O11–H23", "O12–H23"], "free_energy_at_25_C_kJ_per_mol": {"ωB97M-V": -9.0, "PBE0-D3(BJ)": 10.1, "r²SCAN-D4": -9.2, "LC-ωPBE-D3(BJ)": -1.0, "ωB97M-V in C-PCM": -37.8}, "energy_without_thermal_terms_by_ωB97M-V_kJ_per_mol": -100.5, "centre": "Si6", "centre's_charge": 1.87, "centre's_neighbours": [{"atoms": "Si6–O5", "group": "OH(Hf), which leaves", "length_ang": 1.729, "bond_order": 0.58, "charge": -0.84, "hydrogen_bonds_accepted": 0}, {"atoms": "Si6–O7", "group": "OH", "length_ang": 1.666, "bond_order": 0.7, "charge": -0.97, "hydrogen_bonds_accepted": 0, "angle_from_the_leaving_atom": 112}, {"atoms": "Si6–O8", "group": "OH", "length_ang": 1.713, "bond_order": 0.64, "charge": -0.97, "hydrogen_bonds_accepted": 0, "angle_from_the_leaving_atom": 94}, {"atoms": "Si6–O9", "group": "OH", "length_ang": 1.673, "bond_order": 0.73, "charge": -0.91, "hydrogen_bonds_accepted": 0, "angle_from_the_leaving_atom": 126}, {"atoms": "Si6–O12", "group": "OH₂", "length_ang": 1.941, "bond_order": 0.4, "charge": -0.8, "hydrogen_bonds_accepted": 0, "angle_from_the_leaving_atom": 82}], "other_changing_bonds": [{"atoms": "O11–H23", "length_ang": 1.214, "bond_order": 0.41}, {"atoms": "O12–H23", "length_ang": 1.198, "bond_order": 0.43}]}, "intermediate 2", "saddle 3", "the products' complex"], "barrier_at_25_C_kJ_per_mol": {"ωB97M-V": 78.9, "PBE0-D3(BJ)": 80.5, "r²SCAN-D4": 76.5, "LC-ωPBE-D3(BJ)": 76.8, "ωB97M-V in C-PCM": 80.5}}, "net_reaction": {"about": "That bond's reaction with the neutral reagent, between separate molecules in the continuum with no explicit water, each at 1 mol/L but for water, which is pure. Against eight measured equilibria, ωB97M-V's net reactions are 28 kJ/mol (109%) too favourable for the four in which HF replaces a borate's OH, and 6 (47%) off on average for the rest.", "smiles": "O + O[Si](O)(O)[O][Hf]([OH])([OH])[OH] >> O[Si](O)(O)O + [OH][Hf]([OH])([OH])[OH]", "free_energy_at_25_C_kJ_per_mol": {"ωB97M-V": 15.2, "PBE0-D3(BJ)": 15.4, "r²SCAN-D4": 13.2, "LC-ωPBE-D3(BJ)": 17.0, "CCSD(T)": 17.6, "ωB97M-V in C-PCM": 15.5}, "energy_without_thermal_terms_by_ωB97M-V_kJ_per_mol": 33.4}, "other_saddles_or_held_points": {"about": "These are the structures' own B3LYP-D4 energies, with no thermal terms, above the reactants' complex. None is on the paths above.", "list": [{"between": ["the reactants' complex", "an adduct"], "is_a_saddle": true, "energy_kJ_per_mol": 66.0, "changing_bonds_ang": ["Si–O 1.95", "O–H 1.24", "O–H 1.18"]}, {"between": ["intermediate 2", "an adduct"], "is_a_saddle": true, "energy_kJ_per_mol": 99.3, "changing_bonds_ang": ["O–H 1.03", "O–H 1.16", "O–H 1.27", "O–H 1.56"]}]}, "starts_in_the_search": 9269, "series": ["Si(OH)₃ bound to a metal through O, in which what changes is the group that leaves", "Si(OH)₃–OHf(OH)₃ with each etchant"], "structures_ang": {"the separate cluster": ["O -0.300 -2.809 -0.740", "Si 0.590 -1.443 -0.924", "O 2.112 -1.805 -0.427", "O 0.526 -1.087 -2.529", "O 0.088 -0.215 -0.023", "Hf -0.553 1.296 1.098", "O 0.951 2.336 1.858", "O -1.568 0.622 2.669", "O -1.733 2.408 -0.042", "H -1.202 -2.825 -1.094", "H 2.586 -2.518 -0.880", "H 0.866 -0.228 -2.821", "H 1.786 2.543 1.414", "H -2.503 0.371 2.677", "H -1.649 3.352 -0.239"], "the reactants' complex": ["O -3.080 0.026 -1.136", "Hf -1.162 0.502 -0.551", "O -1.213 2.345 -1.444", "O -1.707 1.149 1.327", "O 0.837 0.584 0.044", "Si 1.891 -0.201 0.967", "O 1.313 -1.705 1.306", "O 2.225 0.631 2.347", "O 3.355 -0.470 0.243", "O -0.352 -0.096 -2.663", "O -0.901 -1.605 -0.169", "O -0.016 1.873 3.255", "O 0.589 -2.551 -2.153", "H -3.483 -0.843 -1.015", "H -1.107 2.535 -2.384", "H -2.642 1.257 1.547", "H 0.438 -1.848 0.848", "H 1.448 1.115 2.731", "H 3.940 0.293 0.134", "H 0.120 -0.973 -2.648", "H -1.704 -2.137 -0.077", "H 0.056 -2.326 -1.336", "H 0.068 2.837 3.215", "H 0.254 0.540 -3.073", "H -0.679 1.640 2.541", "H 1.512 -2.571 -1.856"], "saddle 1": ["O -1.819 1.628 -0.152", "Hf -0.661 0.720 -1.680", "O 0.642 -0.425 -2.792", "O -1.085 2.013 -3.174", "O -0.153 -0.918 0.061", "Si 1.136 -1.491 0.973", "O 0.977 -3.089 0.502", "O 2.641 -1.154 0.395", "O 0.939 -1.673 2.600", "O -2.174 -0.672 -1.948", "O 0.904 1.824 -0.780", "O 1.223 0.716 1.555", "O -1.255 1.451 2.420", "H -2.779 1.553 -0.247", "H 1.078 -1.232 -2.488", "H -1.533 1.747 -3.990", "H 1.515 -3.735 0.980", "H 3.005 -0.285 0.620", "H 1.088 -0.889 3.148", "H -0.737 -1.635 -0.242", "H 1.750 1.820 -1.250", "H -1.747 0.694 2.771", "H 0.372 0.967 1.997", "H -2.976 -0.667 -1.409", "H 1.176 1.220 0.680", "H -1.524 1.513 1.450"], "intermediate 1": ["O -1.907 1.528 -0.031", "Hf -0.759 0.695 -1.607", "O 0.561 -0.263 -2.863", "O -1.233 2.103 -2.984", "O -0.117 -0.972 -0.037", "Si 1.127 -1.341 1.088", "O 1.076 -3.035 0.774", "O 0.705 -1.548 2.691", "O 2.694 -1.175 0.531", "O -2.262 -0.674 -1.967", "O 0.816 1.759 -0.616", "O 1.142 0.496 1.499", "O -1.146 1.373 2.482", "H -2.856 1.342 -0.052", "H 1.094 -1.035 -2.631", "H -1.102 1.978 -3.934", "H 1.495 -3.307 -0.054", "H 0.597 -2.478 2.934", "H 3.076 -0.289 0.592", "H -0.517 -1.787 -0.379", "H 1.636 1.846 -1.123", "H -1.097 2.269 2.847", "H 0.337 0.798 2.017", "H -2.971 -0.852 -1.335", "H 1.093 1.086 0.624", "H -1.484 1.484 1.536"], "saddle 2": ["O -2.192 1.852 0.699", "Hf -0.550 0.980 1.591", "O -1.437 -0.948 1.084", "O 0.656 2.628 1.556", "O 0.280 0.704 -0.613", "Si 0.058 -0.304 -1.996", "O 0.343 1.001 -3.102", "O -1.524 -0.503 -2.516", "O 1.385 -1.149 -2.576", "O 1.021 -0.311 2.171", "O -1.314 1.259 3.448", "O -0.187 -1.709 -0.836", "O 1.935 -2.301 0.694", "H -2.675 1.498 -0.058", "H -2.384 -0.914 0.886", "H 1.409 2.788 0.972", "H -0.406 1.602 -3.216", "H -2.009 -1.223 -2.089", "H 1.835 -0.686 -3.297", "H 0.557 1.588 -0.901", "H -0.822 1.012 4.244", "H 1.644 -1.541 1.288", "H -0.835 -1.413 0.064", "H 1.772 0.130 2.592", "H 0.658 -2.018 -0.409", "H 2.783 -2.022 0.318"], "intermediate 2": ["O 1.324 -1.944 -2.043", "Hf 1.633 -0.824 -0.359", "O 2.605 -2.292 0.654", "O 1.427 0.523 1.280", "O 0.073 0.516 -1.221", "Si -1.526 1.322 -0.713", "O -0.788 1.912 0.659", "O -1.487 2.045 -2.237", "O -3.040 2.116 -0.353", "O 3.268 0.191 -0.995", "O -0.294 -1.749 0.547", "O -2.168 -0.255 -0.598", "O 0.046 -0.838 3.109", "H 0.726 -1.754 -2.777", "H 2.175 -3.054 1.066", "H 2.202 1.049 1.526", "H 0.083 1.496 0.887", "H -2.252 2.619 -2.386", "H -3.233 2.163 0.593", "H 0.089 0.436 -2.186", "H -0.335 -1.573 1.520", "H -0.686 -0.294 3.437", "H -1.092 -1.295 0.156", "H 3.739 -0.030 -1.810", "H -3.093 -0.263 -0.310", "H 0.603 -0.223 2.555"], "saddle 3": ["O -1.285 3.305 0.421", "Hf -0.385 1.556 0.973", "O 0.127 2.117 2.856", "O 1.467 1.996 0.085", "O 0.437 -0.420 0.881", "Si 1.487 -1.602 -0.786", "O -0.104 -1.600 -1.352", "O 1.813 -2.617 0.483", "O 2.229 -2.505 -2.001", "O -1.061 0.932 -1.216", "O -2.133 0.559 1.557", "O 2.328 -0.225 -1.008", "O -2.479 -1.836 0.276", "H -1.729 3.475 -0.420", "H 0.946 2.593 3.050", "H 1.558 2.753 -0.510", "H -0.202 -2.058 -2.202", "H 1.555 -2.276 1.351", "H 2.103 -3.463 -1.950", "H -0.762 0.003 -1.389", "H -2.950 1.067 1.658", "H -1.688 -1.843 -0.297", "H -0.181 -1.040 1.297", "H -0.692 1.471 -1.932", "H 2.014 0.626 -0.573", "H -2.414 -0.967 0.750"], "the products' complex": ["O -0.030 2.137 0.820", "Hf 0.093 0.205 1.532", "O 1.359 0.632 3.083", "O -1.301 -0.459 0.022", "O -1.486 0.130 2.858", "Si 0.213 1.286 -2.657", "O 1.680 0.698 -2.230", "O -0.145 2.628 -1.786", "O 0.226 1.674 -4.251", "O 1.616 -0.320 0.192", "O 0.373 -2.078 2.045", "O -0.955 0.151 -2.516", "O -0.736 -3.064 -0.198", "H 0.436 2.841 1.293", "H 1.109 0.725 4.011", "H -2.239 -0.373 0.242", "H 1.718 0.301 -1.302", "H -0.105 2.508 -0.790", "H 0.875 2.323 -4.560", "H -2.320 -0.321 2.669", "H 0.036 -2.624 1.283", "H -0.130 -2.365 2.823", "H -1.003 -2.102 -0.250", "H 1.959 -1.223 0.152", "H -1.140 -0.118 -1.562", "H -0.104 -3.192 -0.922"], "saddle 4": ["O 0.867 -2.645 -1.405", "Hf 1.108 -1.370 0.169", "O 2.430 -2.576 1.096", "O 1.008 0.168 1.607", "O -0.696 -0.224 -0.859", "Si -1.716 1.038 -0.261", "O -1.043 1.832 1.040", "O -1.271 2.136 -1.498", "O -3.330 1.257 -0.646", "O 2.350 -0.076 -0.887", "O -0.665 -2.111 1.210", "O -2.318 -0.385 0.914", "O 1.544 2.439 -1.392", "H 0.333 -2.582 -2.206", "H 2.865 -2.357 1.931", "H 1.751 0.787 1.609", "H -0.321 1.271 1.435", "H -0.309 2.327 -1.482", "H -3.922 0.658 -0.171", "H -0.381 -0.010 -1.752", "H -0.545 -2.320 2.149", "H 1.789 2.964 -0.616", "H -1.534 -1.268 1.117", "H 2.761 -0.418 -1.694", "H -2.611 -0.049 1.774", "H 1.856 1.514 -1.184"]}, "run_times": ["search by a learned potential (OrbMol-v2) plus a model of solvation (26 atoms): 694 s on 32 vCPUs (AMD EPYC).", "convergence of saddles, with the descents to their ends, by B3LYP-D4 in C-PCM water, in PySCF, 7 runs (26 atoms): 392 to 1,258 s each on 8 vCPUs (AMD EPYC, Intel Xeon).", "relaxation of the lowest candidates by B3LYP-D4 in C-PCM water, in PySCF, 6 runs (15 to 26 atoms): 141 to 1,026 s each on 8 vCPUs (AMD EPYC, Intel Xeon).", "search by a learned potential (OrbMol-v2) plus a model of solvation, 5 runs (11 to 26 atoms): 147 to 1,481 s each on 16 vCPUs (AMD EPYC).", "vibrations by B3LYP-D4 in C-PCM water, in PySCF, 8 runs (26 atoms): 439 to 736 s each on 32 vCPUs (AMD EPYC, Intel Xeon).", "def2-TZVPD single points in PySCF, in four functionals in SMD water, and in ωB97M-V also in C-PCM and a vacuum, 9 runs (26 atoms): 595 to 783 s each on 8 vCPUs (AMD EPYC, Intel Xeon).", "vibrations by B3LYP-D4 in C-PCM water, in PySCF (15 atoms): 235 s on 16 vCPUs (AMD EPYC).", "relaxation of the lowest candidates by B3LYP-D4 in C-PCM water, in PySCF, 4 runs (3 to 11 atoms): 17 to 189 s each on 4 vCPUs (AMD EPYC).", "vibrations by B3LYP-D4 in C-PCM water, in PySCF, 4 runs (3 to 11 atoms): 7 to 174 s each on 4 vCPUs (AMD EPYC).", "search by a learned potential (OrbMol-v2) plus a model of solvation, 3 runs (3 to 9 atoms): 10 to 290 s each on 4 vCPUs (AMD EPYC).", "def2-TZVPD single points in PySCF, in four functionals in SMD water, and in ωB97M-V also in C-PCM and a vacuum, 5 runs (3 to 15 atoms): 18 to 438 s each on 4 vCPUs (AMD EPYC, Intel Xeon)."]}